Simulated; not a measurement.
{"fragment": "SiH4", "formula": "SiH4", "covered_by": "Me-amd*, 4 in the cell, or 2.5 a nm²", "abbreviations": {"Me-amd": "N,N'-dimethylacetamidinate, C4H9N2"}, "face": "Rh(111)", "about": "Part of a network of reactions for the thermal atomic layer deposition of Rh on itself. The slab was cut from the crystal at rev-vdW-DF2's lattice (a = 3.811 Å), and is 6.6 Å thick, with its lowest 50% of atoms held. In rev-vdW-DF2's tests of this slab with Cl, CO and an adatom, a finer k-mesh than the energies' moved an energy of adsorption by up to 0.01 eV (0.6%), a wider cell (where the site was the same) by 0.04 eV (2.1%), and more held layers by 0.06 eV (3.0%), where the percentages are of those energies' mean size. The clean slab has no moment in rev-vdW-DF2, but r²SCAN+rVV10 has a magnetic state that is 3 meV an atom lower, which isn't used.", "method": "Plane-wave PAW DFT in our DFT code. rev-vdW-DF2 made the structures and vibrations, from starts that learned potentials proposed, and r²SCAN+rVV10, optB88-vdW and RPBE are single points on those structures. optB88-vdW is close kin to rev-vdW-DF2, so their agreement shows little. RPBE has no dispersion, so it binds large fragments too weakly, to the slab and to each other. A star marks what is adsorbed. Energies are electronic, with no zero-point energy unless they say so. PET-MAD ran with D3 dispersion. The slab is Rh100, with its lowest 50 atoms held, in a cell of 1.57 nm² by 27.5 Å, with a dipole correction. Its k-mesh is 2×2 shifted for structures and 3×3 for energies, which are extrapolated from a Gaussian smearing of 0.2 eV. Each energy had a search for lower electronic states. rev-vdW-DF2's also tested for a magnet, and the other methods have spin only where it found one. In a bond or a structure the slab's atoms are marked (s) and the layer's (l), and z is from the slab's highest atom under the layer alone. Atoms count as bonded within 1.22 times the sum of their covalent radii plus 0.1 Å, and hollows of different stacking aren't told apart. Wavenumbers are with the slab held still, so by the reduced mass the stretch of a bond to one of its atoms is too low, by up to about half where that atom is much the lighter. The layer is held still too, so the stretch of a heavy atom's bond to one of its light atoms can be several times too low. The layer's copies are spectators, and whatever the equation names is added to them. Every structure has that same count, which stay whole on the slab but are arranged anew, and its energy is taken against the layer alone, as its own search arranged it, which needn't be the lowest way. What is added can squeeze the spectators into the rest of a small cell, which can cost more than on a wide face at this coverage. Only a metal atom that is added, bare or in a complex, may bond to spectators, and not if one of its ligands is their like. Any other bond to one counts as another species, and so as another step. Whether such a layer would form, or last at a process's temperature, isn't tested here.", "the_layer_alone_in_rev-vdW-DF2": {"copies_by_their_bonds": {"N to 1 Rh (×2)": 4}}, "known_errors": ["Against 9 binding energies of H, O and small molecules on Ru, Rh and Ir, derived from measurements, the mean absolute error was 0.33 eV (29% of the mean size) in rev-vdW-DF2, 0.49 (43%) in r²SCAN+rVV10, 0.33 (29%) in optB88-vdW and 0.29 (25%) in RPBE. In rev-vdW-DF2, all of them were too strong. RPBE's error is mostly that of NH₃ and two alkanes, which it binds too weakly or not at all. In rev-vdW-DF2, 7 differences between them of over 0.2 eV (0.61 on average) were 25% off, and 100% had the right sign. So rev-vdW-DF2 missed our pass mark (0.2 eV and 25%, with differences under 50% off and 85% right in sign). Trends between faces are barely tested. No measured case had a halogen, a precursor or a large ligand, or was on Mo or a compound.", "That check is of clean faces. Among spectators only two values were checked, water's binding among O on Ru and CO's barrier to burning among O on Rh (with 0.44 of a layer, against the measured 0.5), and the mean absolute error was 0.18 eV (20% of the mean size) in rev-vdW-DF2, 0.33 (37%) in r²SCAN+rVV10, 0.18 (21%) in optB88-vdW and 0.27 (30%) in RPBE. These are too few for a pass.", "A lower arrangement may exist. A fragment that is no step's reactant has seldom had such a start.", "Of 161 random states and tops on covered faces, a search twice as long from another seed found one lower by over 0.1 eV for 29 (18%), by 1.12 eV at most, and only a higher one for 25. It found one for 1 of the 2 that had none.", "In 14 random cases with no spin in the narrower cells, VASP's r²SCAN+rVV10 gave the saddles' heights over their two ends within 0.008 eV of this program's on average (1.0% of their mean size), and 0.04 eV at worst."], "search": "The learned potential PET-MAD relaxed 56 starts, and then 32 changes to the lowest. The starts brought the free molecule down onto the layer or into a hole in it, so a lower form may lie behind a barrier. Some were set aside, as it broke up (37 starts). Another learned potential relaxed the lowest again. DFT relaxed 4 of the proposed structures.", "reaction": "SiH4(g) → SiH4*", "its_energy_eV": {"covered": {"rev-vdW-DF2": -0.16, "r²SCAN+rVV10": -0.17, "optB88-vdW": -0.23, "RPBE": 0.07, "range": "0.30 eV, 190% of their mean size (0.07 eV without RPBE)", "signs": "differ, but only by RPBE's"}}, "in_rev-vdW-DF2": {"bonded": "it lies clear of the slab", "bonds_to_the_slab_Å": "none, and the nearest contact is 5.61 Å", "own_bonds_Å": {"Si1–H2": 1.49, "Si1–H3": 1.49, "Si1–H4": 1.49, "Si1–H5": 1.49}, "bader_charge_e": 0.0, "bader_charges_e": {"Si1": 2.62, "H2": -0.66, "H3": -0.65, "H4": -0.66, "H5": -0.66}, "work_function_eV": {"the_layer_alone": 3.09, "with_it": 3.11}, "wavenumbers_cm-1": "39 46 53 116 124 151 880 883 886 946 948 2166 2176 2179 2181", "to_the_nearest_spectators_Å": ["Si1–H(l) 3.05", "Si1–H(l) 3.24", "Si1–H(l) 3.52"], "structure_Å": "Si1 0.00 0.00 6.40; H2 -0.46 -0.57 7.70; H3 -0.90 -0.47 5.31; H4 1.39 -0.45 6.13; H5 -0.03 1.49 6.47; H(l) 0.68 1.10 3.64; H(l) 0.95 -2.60 4.73; H(l) -2.56 1.49 4.49"}, "notes": ["On the clean face it relaxed to SiH* + 3 H*.", "Some of the clean face's values are from a cell of another width."], "doubts": ["Some of these results are doubtful; see the notes after them."], "notes_on_the_results": {"doubts": ["On PET-MAD 37 of 56 starts of SiH4* broke up, so it may split where it reaches the slab, as most of those starts put it in a ready hole in the layer. Its state is only the lowest that stayed whole."]}, "run_times": ["a search for a fragment's layers with the learned potential PET-MAD (220 atoms): 6,507 s on 16 vCPUs (AMD EPYC).", "anneals by molecular dynamics, and relaxations with a learned potential, and not DFT (160 atoms): 91 s on one shared H100.", "relaxations with a learned potential, and not DFT, 2 runs (160 to 165 atoms): 1 to 2 s each on one shared H100.", "rev-vdW-DF2 relaxation of a slab in our DFT code, 8 runs (160 to 165 atoms): 304 to 2,181 s each on 16 vCPUs (AMD EPYC, Intel Xeon).", "rev-vdW-DF2 single point on a slab in our DFT code, with a search for lower electronic states, 4 runs (160 to 165 atoms): 78 to 3,738 s each on 16 vCPUs (AMD EPYC, Intel Xeon).", "a search for a fragment's poses with the learned potential PET-MAD (105 atoms): 216 s on 16 vCPUs (AMD EPYC).", "a search for a fragment's poses among spectators with the learned potential PET-MAD (165 atoms): 1,113 s on 16 vCPUs (Intel Xeon).", "r²SCAN+rVV10 single point on a slab in our DFT code, with a search for lower electronic states, 2 runs (160 to 165 atoms): 462 to 547 s each on 16 vCPUs (AMD EPYC).", "optB88-vdW single point on a slab in our DFT code, with a search for lower electronic states, 2 runs (160 to 165 atoms): 143 to 235 s each on 16 vCPUs (AMD EPYC, Intel Xeon).", "RPBE single point on a slab in our DFT code, with a search for lower electronic states, 2 runs (160 to 165 atoms): 109 to 126 s each on 16 vCPUs (AMD EPYC, Intel Xeon).", "rev-vdW-DF2 force constants of an adsorbate by finite differences in our DFT code (165 atoms): 1,005 s on 16 vCPUs (AMD EPYC)."]}